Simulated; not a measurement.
{"formula": "KNa2ScI6", "space_group": "R3", "property": "Bader charges", "method": {"name": "r²SCAN+rVV10, with Bader's analysis of the density", "program": "our DFT code", "known_error": "In our tests on over 100 crystals, our DFT code's and VASP's mean charges of an element differed by 0.01 e in the median, and by about 0.3 e at most, in perchlorates, where our DFT code's match a calculation with all the electrons."}, "notes": ["A Bader charge is not an oxidation state: in a salt it's usually smaller, and in an alloy it also counts how the atoms share the space.", "Our own script averages the atoms' charges, and gives any maximum of the density on a bond between two like atoms of a non-metal or metalloid to those atoms.", "The values leave out spin–orbit coupling.", "The remaining notes are on the crystal's structure and ground state.", "The gap of a halide in r²SCAN+rVV10 is typically 25 to 35% too narrow, by our tests.", "With spin–orbit coupling a gap in r²SCAN+rVV10 is usually too narrow, so it needn't be nearer the real one than the gap without."], "values": {"mean_charges_e": {"K": 0.82, "Na": 0.87, "Sc": 1.83, "I": -0.73}, "mean_basin_volumes_Å3": {"K": 22.3, "Na": 10.2, "Sc": 11.5, "I": 54.5}}, "structure": {"cell": {"a": 7.859, "c": 21.692}, "sites": [["K", "3a", 0, 0, 0], ["Na", "3a", 0, 0, 0.183], ["Na", "3a", 0, 0, 0.6968], ["Sc", "3a", 0, 0, 0.5109], ["I", "9b", 0.0285, 0.3584, 0.1027], ["I", "9b", 0.0542, 0.6947, 0.2584]], "relaxed_in": "r²SCAN+rVV10", "starting_structure": "a calculated one from the Alexandria database"}, "ground_state": {"method": "r²SCAN+rVV10", "program": "our DFT code", "energy_above_hull_meV_per_atom": 40, "magnetic_order": "none"}, "run_times": {"this_property": ["Our DFT code, r²SCAN+rVV10 single point with Bader charges (10 atoms, 100 k-points): 49 s on 4 vCPUs (Intel Xeon)."]}}